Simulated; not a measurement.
{"formula": "TlSr2AcS4", "space_group": "P2/m", "property": "band gap", "method": {"name": "HSE06, without phonons or spin–orbit coupling, but for the values that name the coupling", "program": "dft", "known_error": "In our tests on 150 semiconductors to which it gave 1 to 4 eV, HSE06 missed the measured gap by 0.3 eV on average, and was up to about 1 eV too narrow in ionic ones."}, "notes": ["HSE06's band edges were sought on its k-mesh, at points where the ground state's bands lie at or near their edges, and where its own levels pointed to a narrower gap. So a place that symmetry doesn't fix is usually taken from those bands, and is only rough.", "The change that spin–orbit coupling makes to the gap is from HSE06 made self-consistent with it.", "Coordinates of k are in the reciprocal axes of the conventional cell."], "structure": {"cell": {"a": 7.45, "b": 4.332, "c": 7.486, "beta": 108.67}, "sites": [["Tl", "1a", 0, 0, 0], ["Sr", "1e", 0.5, 0.5, 0], ["Sr", "1g", 0.5, 0, 0.5], ["Ac", "1f", 0, 0.5, 0.5], ["S", "2m", 0.2528, 0, 0.739], ["S", "2n", 0.2641, 0.5, 0.2715]], "relaxed_in": "r²SCAN+rVV10", "starting_structure": "a calculated one from the Alexandria database"}, "values": {"band_gap_eV": 1.54, "gap_type": "indirect", "valence_top_at": "zone-boundary point k = (0, 0, 0.5)", "conduction_bottom_at": "Γ", "least_direct_gap_eV": 2.25, "least_direct_gap_at": "near k = (0.19, 0, −0.43)", "band_gap_with_spin_orbit_eV": 1.54, "least_direct_gap_with_spin_orbit_eV": 2.25}, "ground_state": {"method": "r²SCAN+rVV10", "program": "dft", "energy_above_hull_meV_per_atom": 73, "band_gap_eV": 1.12, "band_gap_with_spin_orbit_eV": 1.12, "magnetic_order": "none"}, "run_times": {"this_property": ["HSE06 single point with band energies, 2 runs (8 atoms): 17 s (16 k-points, bands at 1 k-point) and 27 s (80 k-points, bands at 7 k-points) on 16 vCPUs (Intel Xeon).", "HSE06+SOC single point with band energies (8 atoms, 16 k-points, bands at 1 k-point): 1.8 min on 32 vCPUs (Intel Xeon).", "Together these used 68 vCPU-minutes."]}}